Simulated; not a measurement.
{"formula": "Mn3Al2Si3O12", "space_group": "Ia-3d", "property": "the elastic constants, and the bulk, shear and Young's moduli", "method": {"name": "small strains, starting from the crystal as relaxed in r²SCAN", "program": "our DFT code", "run_in": "r²SCAN", "as_run": ["Our DFT code strained the relaxed crystal, in r²SCAN."], "in_general": "The cell is strained slightly along each independent direction, its atoms are relaxed, and the elastic constants are read from the stresses, in the ground state's own method and magnetic order. The moduli are Hill's means for a dense polycrystal at 0 K. They say how a perfect crystal gives at first, and nothing of when it yields or breaks. Our DFT code, VASP or ABINIT gives the forces and stresses, and our own scripts fit the constants to them. Outside our DFT code they also relax the atoms, and they correct VASP's stress for its cutoff."}, "notes": ["Our DFT code strained the relaxed crystal, in r²SCAN."], "values": {"bulk_modulus_in_GPa": 179, "shear_modulus_in_GPa": 93, "Young's_modulus_in_GPa": 239}, "structure": {"cell": {"a": 11.609}, "sites": [["Mn", "24c", 0.125, 0, 0.25], ["Al", "16a", 0, 0, 0], ["Si", "24d", 0.375, 0, 0.25], ["O", "96h", 0.035, 0.0477, 0.6522]], "relaxed_in": "r²SCAN", "starting_structure": "a measured one from the Crystallography Open Database"}, "notes_on_the_results": {"notes": ["Elastic constants in GPa (atoms relaxed under strains of about 1%, averaged over magnetic domains): C₁₁ = 307, C₁₂ = 114, C₄₄ = 91.5.", "A polycrystal, by Hill's mean: bulk modulus 179 GPa, shear modulus 93.5 GPa, Young's modulus 239 GPa, Poisson's ratio 0.28."]}, "run_times": {"this_calculation": ["Our DFT code, r²SCAN relaxation in a fixed cell for the elastic constants, 5 runs (80 atoms, 3×3×3 k-mesh, spin-polarised): from 92 s (4 steps) to 8.3 min (5 steps) on 16 vCPUs, summing to 23 min."]}}